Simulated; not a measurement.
{"formula": "Ti6Sn5", "space_group": "P6_3/mmc", "property": "Mössbauer parameters", "of": {"nucleus": "119Sn"}, "method": {"name": "r²SCAN", "program": "dft", "known_error": "In our tests its isomer shifts missed 27 measured ones by 0.12 mm/s on average, and its splittings were typically a quarter off, and too large for tin(II)."}, "notes": ["The parameters are for atoms at rest. The splitting has the sign of eQVzz, for the excited nucleus's tabulated quadrupole moment Q of −132 mb (Stone, IAEA, INDC(NDS)-0833, 2021). A site's number counts its element's sites in the structure's order.", "The hyperfine field rests on the calculated magnetic order, leaves out its orbital and dipolar parts, and isn't given as a value. At Sb in Pd₂MnSb it was 15% too large (Phys. Rev. C 13, OSTI 7362589).", "The isomer shift is against CaSnO₃ or SnO₂, from the density at the nucleus by a straight line that is fitted to measured shifts. How well it ranks similar crystals hasn't been tested.", "Spin–orbit coupling is left out, which can move the gradients at and beside Sn. In our tests it moved some heavy elements' by next to nothing, and Bi's in Bi₂Se₃ by over half.", "The gradients are those of the magnetic state, whose order, uneven filling of the orbitals or slight distortion can give a site a gradient or an asymmetry that the structure's symmetry forbids."], "caution": "The crystal's structure or ground state is in some doubt; see the notes after the results.", "values": {"sites": {"Sn1": {"isomer_shift_mm_per_s": 1.92, "quadrupole_splitting_mm_per_s": -1.16, "Vzz_1e21_V_per_m2": 14.0, "asymmetry": 0.0, "Vzz_axis": "along c (towards a neighbouring Sn)", "contact_hyperfine_field_T": null}, "Sn2": {"isomer_shift_mm_per_s": 1.77, "quadrupole_splitting_mm_per_s": -1.98, "Vzz_1e21_V_per_m2": 23.9, "asymmetry": 0.0, "Vzz_axis": "along c", "contact_hyperfine_field_T": null}, "Sn3": {"isomer_shift_mm_per_s": 1.82, "quadrupole_splitting_mm_per_s": -2.16, "Vzz_1e21_V_per_m2": 24.1, "asymmetry": 0.72, "Vzz_axis": "at right angles to c", "contact_hyperfine_field_T": null}}, "mean_isomer_shift_mm_per_s": 1.83}, "structure": {"cell": {"a": 9.265, "c": 5.7}, "sites": [["Ti", "6g", 0.5, 0, 0], ["Ti", "6h", 0.1561, 0.3122, 0.25], ["Sn", "2a", 0, 0, 0], ["Sn", "2c", "1/3", "2/3", 0.25], ["Sn", "6h", 0.7954, 0.5908, 0.25]], "relaxed_in": "r²SCAN", "starting_structure": "a measured one from the Crystallography Open Database"}, "ground_state": {"method": "r²SCAN", "program": "dft", "energy_above_hull_meV_per_atom": 0, "magnetic_order": "antiferromagnetic", "kind_of_order_is_decided_in_this_method": false}, "notes_on_the_results": {"notes": ["At Sn1 the calculation gives a contact hyperfine field of size 1.0 T.", "At Sn2 the calculation gives a contact hyperfine field of size 0.7 to 2.4 T.", "At Sn3 the calculation gives a contact hyperfine field of size 0.6 to 5.0 T.", "By Löwdin's projections, Sn1's valence shell holds 1.40 s and 3.02 p electrons, of which the p orbital along the axis of Vzz holds 0.86 electrons, and the two across it 1.08 each on average; Sn2's valence shell holds 1.42 s and 3.02 p electrons, of which the p orbital along the axis of Vzz holds 0.82 electrons, and the two across it 1.10 each on average; Sn3's valence shell holds 1.42 s and 3.11 p electrons, of which the p orbital along the axis of Vzz holds 0.85 electrons, and the two across it 1.13 each on average. These counts move charge from anions to cations, so they compare only between sites with like neighbours, and to about 0.03 electron. They can explain a change of tens of percent in a gradient, but no smaller one. In a few test crystals an s electron was worth about +3.6 mm/s of shift, and a p electron −0.4.", "The remaining notes are on the crystal's structure and ground state.", "Learned potentials relaxed some other structures of this formula and put them higher, and DFT didn't calculate them, so one may still be lower.", "The magnetic order is undecided, since the lowest states are too close to rank with confidence. DFT often gives a metal weak moments that the real one lacks, so this one's may not be real."]}, "run_times": {"this_property": ["r²SCAN single point with electric field gradients, 2 runs (44 atoms, spin-polarised): 7.1 min (120 k-points) and 10 min (72 k-points) on 16 vCPUs.", "r²SCAN single point (44 atoms, 162 k-points, spin-polarised): 16 min on 16 vCPUs (AMD EPYC).", "Together these used 9.0 vCPU-hours."]}}